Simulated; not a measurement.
{"kind": "a ferroelectric domain wall's energy and its barrier to moving", "material": "HfO₂", "phase": "the polar orthorhombic phase (Pca2₁), with its long axis a, its polar and spacer layers of oxygen stacked along b, and its polar axis c. Its non-polar parent is taken as the cubic fluorite", "condition": "a bulk crystal strained across its polar axis, by 0% along a and +1.5% along b, with c relaxed, as in a film", "wall": "180° wall on (100), with the tetragonal pattern kept and the polar layers in register", "domains": "B is A under the operation (−a,b,−c) about a cation's site of the cubic fluorite. The tetragonal pattern is the oxygen columns' alternating shift along a.", "route": "As the wall moves, each oxygen stays within its own tetrahedron of cations.", "method": "Plane-wave PAW DFT at 0 K, with no applied field and no zero-point energy, in our DFT code, whose builds are named with the runs below. The main method is r²SCAN+rVV10, on whose forces the structures were relaxed. The periodic cell has 120 sites and two walls, and is 52 Å long. Its first two vectors are the single domain's, and its third was free, under that domain's own stress, so that the energies are enthalpies. The two domains were joined at a plane and relaxed, from 1 start. The learned potential PET-MAD then relaxed 15 shaken or shifted copies of one wall, and found no other low form that passed our tests. The step is a climbing elastic band of 9 images, on which one wall moves by 2.62 Å to its next like place, everywhere at once. PET-MAD relaxed 6 starting paths, and DFT 1 of them, with steps that the potential proposed. For those starts and steps, a rough term for long-range electric fields was added to the potential. All that was done again in r²SCAN and PBEsol, each from its own relaxed crystal. The values in LDA and HSE06 are single points on the main method's structures, stretched to each one's own lattice, which tend to agree better than separate relaxations would. Our DFT code's energies are on a 4×4×1 k-mesh through Γ, where the relaxations had it shifted, at a cutoff of 540 eV (510 in HSE06). Its search for lower electronic states was on for each of those points, which were closed shells, without spin. A real wall moves far more easily, by small nuclei and with the help of heat.", "numerical_checks": "In a few early wurtzites and PbTiO₃, VASP's wall energies and barriers on the same structures lay within 3% of these. In 19 walls a search three times as wide changed no energy by over 0.1%, and lowered no barrier by over 3.4 mJ/m² (7%). In short cells of 17 wurtzites and PbTiO₃ the RPA's wall energies lay 3 to 14% over r²SCAN's, and its barriers within 9%. In AgI, CuI and CuBr its energies were 25 to 290% higher, and its barriers up to 41%. In nine fluorites its energies lay within 3%, but for the Pbca wall's, which were about 10 mJ/m² (35 to 71%) lower, and its barriers were up to 54% higher. In longer cells GaN's values moved by under 1%, and the energy and barrier of PbTiO₃'s 90° wall by 1.5 and 11%.", "series": ["The 180° wall on (100), with the tetragonal pattern kept and the polar layers in register, moving so that each oxygen stays within its own tetrahedron of cations, in bulk HfO₂ that is strained across its polar axis, changing the strain along b"], "lab_check": "No measured wall energy, barrier or binding energy was found for HfO₂ or ZrO₂, so these values are unchecked. Of the first twelve 180° walls calculated in Hf₀.₅Zr₀.₅O₂, the main method's lowest is the one that is locally Pbca, which is the one that has been imaged (PMC8814215). That is a weak test, since earlier calculations agree. A preprint's line scans find more La at two of HfO₂'s walls than in the domains (arXiv:2603.15041), and our mark, set beforehand, was that La paired with a vacancy binds by over 0.05 eV at more than half of the walls. It does so at four of the six that were calculated, one of them by only 0.07 eV, and the other two give no binding, since the vacancy hops. That too is weak, as it tests only a sign, and our rule for telling a hop was settled after those runs.", "wall_energy_mJ_per_m2": {"r²SCAN+rVV10": 241.6, "r²SCAN": 214.2, "PBEsol": 208.9, "LDA": 235.3, "HSE06": 188.1}, "barrier_to_one_step_mJ_per_m2": {"r²SCAN+rVV10": 119.6, "r²SCAN": 121.9, "PBEsol": 123.2, "LDA": 126.0, "HSE06": 126.5}, "frame": "The wall lies in the xy plane, with the domain A above it and B below, and a step moves it upwards, so that B grows. From the non-polar parent, A's cations are shifted against its anions towards +x, and B's towards −x, and at a 90° wall both towards +z as well. A row is a line of atoms along x.", "in_r²SCAN+rVV10": {"single_domain": {"lattice_Å": {"a": 5.231, "b": 5.093, "c": 5.019}, "tensile_stress_GPa": {"a": 1.7, "b": 5.7, "c": 0.0}, "change_of_polarisation_as_the_wall_passes_by_Berry_phases_µC_per_cm2": 103.8}, "expansion_across_the_wall_pm": 3, "offset_of_A's_cation_lattice_from_B's_along_x_and_y_pm": [37, 35], "rows_across_the_wall": {"columns": "element, height above the wall (Å), shift along x (Å) from the middle of its four cations in the cubic parent", "rows": ["O -7.8 0.550", "O -7.8 0.007", "O -5.2 0.535", "O -5.2 0.005", "O -2.6 0.452", "O -2.6 0.009", "O 0.0 0.000", "O 0.0 0.000", "O 2.6 -0.452", "O 2.6 -0.009", "O 5.2 -0.535", "O 5.2 -0.005", "O 7.9 -0.550", "O 7.9 -0.007"]}, "bonds_and_charges": {"about": "An ion's neighbours are the counter-ions within 1.27 times the mean of its three shortest bonds.", "in_a_domain": {"O": {"least_and_most_Bader_charge": [-1.37, -1.36]}, "Hf": {"ions_by_number_of_neighbours": {"7": 4}, "shortest_mean_longest_bond_Å": [2.041, 2.15, 2.24], "least_and_most_Bader_charge": [2.74, 2.74]}}, "within_2.9_Å_of_the_wall": {"O": {"least_and_most_Bader_charge": [-1.38, -1.35]}, "Hf": {"ions_by_number_of_neighbours": {"7": 4}, "shortest_mean_longest_bond_Å": [2.028, 2.145, 2.292], "least_and_most_Bader_charge": [2.73, 2.74]}}, "the_same_at_the_top_of_the_step": {"Hf": {"ions_by_number_of_neighbours": {"6": 1, "7": 4, "8": 1}, "shortest_mean_longest_bond_Å": [2.026, 2.157, 2.362], "least_and_most_Bader_charge": [2.72, 2.75]}, "O": {"least_and_most_Bader_charge": [-1.38, -1.35]}}}, "step": {"wall's_area_in_the_cell_Å2": 25.6, "images'_energies_meV": [0, 8, 31, 90, 165, 191, 166, 91, 32, 8, 0], "share_of_the_step's_dipole_by_formal_charges": [0.0, 0.02, 0.05, 0.15, 0.31, 0.5, 0.69, 0.85, 0.95, 0.98, 1.0], "furthest_move": "O, by 0.78 Å"}}, "in_r²SCAN": {"lattice_Å": {"a": 5.246, "b": 5.105, "c": 5.034}, "tensile_stress_GPa": {"a": 1.6, "b": 5.6, "c": 0.0}, "change_of_polarisation_as_the_wall_passes_by_Berry_phases_µC_per_cm2": 99.7}, "in_PBEsol": {"lattice_Å": {"a": 5.228, "b": 5.093, "c": 5.017}, "tensile_stress_GPa": {"a": 1.6, "b": 5.4, "c": 0.0}, "change_of_polarisation_as_the_wall_passes_by_Berry_phases_µC_per_cm2": 104.4}, "band_edges": {"about": "On the k-mesh, with the potentials lined up in the middles of the domains.", "r²SCAN+rVV10": {"gap_of_a_single_domain_eV": 4.957, "gap_of_the_cell_with_walls_eV": 4.78, "shifts_of_its_valence_and_conduction_edges_eV": [0.05, -0.13]}, "HSE06": {"gap_of_a_single_domain_eV": 6.084, "gap_of_the_cell_with_walls_eV": 5.938, "shifts_of_its_valence_and_conduction_edges_eV": [0.05, -0.1]}}, "structure_in_r²SCAN+rVV10": {"about": "The atoms within 5.5 Å of the plane where the domains were joined, in Å.", "cell": [[5.019, 0.0, 0.0], [0.0, 5.093, 0.0], [0.001, 0.0, 52.374]], "atoms": ["O 1.069 3.830 -5.345", "O 3.579 3.824 -5.127", "O 1.593 1.439 -4.664", "Hf -0.187 2.437 -4.092", "Hf 2.311 -0.244 -3.771", "O 1.075 3.471 -2.737", "O 3.589 3.442 -2.492", "O 1.484 0.837 -2.100", "O 4.067 0.763 -3.204", "Hf -0.160 -0.281 -1.479", "Hf 2.311 2.454 -1.143", "O 1.247 3.952 -0.125", "O 3.770 3.687 0.125", "O 1.307 1.471 0.500", "O 3.711 1.075 -0.500", "Hf 0.159 2.827 1.478", "Hf 2.706 0.091 1.143", "O 1.428 4.197 2.492", "O 3.942 4.167 2.737", "O 0.950 1.783 3.204", "O 3.533 1.709 2.100", "Hf 0.185 0.109 4.091", "Hf 2.706 2.789 3.771", "O 1.438 3.815 5.127", "O 3.948 3.808 5.344", "O 3.424 1.106 4.664"]}, "run_times": ["r²SCAN+rVV10 relaxation of the unit cell in our DFT code, with starts or steps proposed by the learned potential PET-MAD, and its Berry phases, 2 runs (12 atoms): 73 to 248 s each on 8 vCPUs (AMD EPYC, Intel Xeon).", "r²SCAN+rVV10 relaxations and elastic bands of a clean wall in our DFT code, with starts or steps proposed by the learned potential PET-MAD and a rough term for long-range fields (120 atoms): 4,200 s on 16 vCPUs (Intel Xeon).", "r²SCAN+rVV10 single points in our DFT code, with a search for lower electronic states (120 atoms): 979 s on 16 vCPUs (Intel Xeon).", "LDA relaxation of the unit cell in our DFT code, with starts or steps proposed by the learned potential PET-MAD, and its Berry phases, 2 runs (12 atoms): 55 to 359 s each on 8 vCPUs (AMD EPYC, Intel Xeon).", "LDA single points in our DFT code, with a search for lower electronic states (120 atoms): 337 s on 16 vCPUs (Intel Xeon).", "HSE06 relaxation of the unit cell in our DFT code, with starts or steps proposed by the learned potential PET-MAD, 2 runs (12 atoms): 63 to 114 s each on 8 vCPUs (AMD EPYC, Intel Xeon).", "HSE06 single points in our DFT code, with a search for lower electronic states (120 atoms): 4,436 s on 32 vCPUs (AMD EPYC).", "r²SCAN relaxation of the unit cell in our DFT code, with starts or steps proposed by the learned potential PET-MAD, and its Berry phases, 2 runs (12 atoms): 61 to 63 s each on 8 vCPUs (AMD EPYC).", "r²SCAN relaxations and elastic bands of a clean wall in our DFT code, with starts or steps proposed by the learned potential PET-MAD and a rough term for long-range fields (120 atoms): 5,431 s on 16 vCPUs (AMD EPYC).", "r²SCAN elastic band in our DFT code, repeated with more images, with starts or steps proposed by the learned potential PET-MAD (120 atoms): 2,177 s on 16 vCPUs (AMD EPYC).", "r²SCAN single points in our DFT code, with a search for lower electronic states (120 atoms): 969 s on 16 vCPUs (Intel Xeon).", "PBEsol relaxation of the unit cell in our DFT code, with starts or steps proposed by the learned potential PET-MAD, and its Berry phases, 2 runs (12 atoms): 63 to 92 s each on 8 vCPUs (AMD EPYC).", "PBEsol relaxations and elastic bands of a clean wall in our DFT code, with starts or steps proposed by the learned potential PET-MAD and a rough term for long-range fields (120 atoms): 3,103 s on 16 vCPUs (AMD EPYC).", "PBEsol single points in our DFT code, with a search for lower electronic states (120 atoms): 264 s on 16 vCPUs (Intel Xeon)."]}